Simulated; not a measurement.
{"formula": "Rb2KCaCl5", "space_group": "Immm", "property": "refractive index and optical absorption", "method": {"name": "r²SCAN+rVV10 by independent particles, moved to HSE06's gap, without excitons, local fields, phonons or spin–orbit coupling", "program": "dft", "known_error": "In our tests on 54 crystals with direct gaps over 1.2 eV, it missed the refractive index measured below the gap by 3% on average, while Abbe numbers were about a quarter too high, and absorption near the edge was often only half the measured."}, "notes": ["The onsets rest on HSE06's gap, which is too narrow in such halides, and leave out excitons, which lower a real edge and so take back part of that error. In our tests on five, that gap lay from 1.5 eV under the measured edge of absorption to 0.3 above it.", "The remaining notes are on the crystal's structure and ground state.", "The gap of a halide in r²SCAN+rVV10 is typically 25 to 35% too narrow, by our tests."], "structure": {"cell": {"a": 5.168, "b": 7.435, "c": 15.597}, "sites": [["Rb", "4i", 0, 0, 0.2933], ["K", "2b", 0, 0.5, 0.5], ["Ca", "2d", 0.5, 0, 0.5], ["Cl", "2c", 0.5, 0.5, 0], ["Cl", "8l", 0, 0.2469, 0.1251]], "relaxed_in": "r²SCAN+rVV10", "starting_structure": "a calculated one from the Alexandria database"}, "values": {"refractive_index_at_long_wavelengths": 1.56, "electronic_permittivity": 2.44, "refractive_index_at_589_nm": 1.58, "refractive_index_at_589_nm_by_polarisation": {"along a": 1.58, "along b": 1.57, "along c": 1.58}, "birefringence_at_long_wavelengths": 0.014, "birefringence_at_589_nm": 0.015, "abbe_number": 47, "onset_of_direct_absorption_at_1_per_μm_eV": 6.0, "onset_above_band_gap_eV": 0.27, "onset_of_direct_absorption_at_10_per_μm_eV": 7.09, "direct_absorption_at_589_nm_per_μm": 0, "efficiency_of_an_ideal_solar_cell_0.5_μm_thick_by_direct_absorption_percent": 0.0}, "ground_state": {"method": "r²SCAN+rVV10", "program": "dft", "energy_above_hull_meV_per_atom": 74, "magnetic_order": "none"}, "notes_on_the_results": {"notes": ["Every transition is moved up by 0.78 eV, which makes the least direct gap 5.75 eV, as in HSE06. That is also its band gap, to within 0.02 eV.", "The transition across r²SCAN+rVV10's least direct gap, at Γ, is weak: its Kane energy 2|p|²/m is 0.93 eV, as a mean over polarisations (0.00 along a, 2.8 along b and 0.00 along c). That is summed over the 2 transitions within about 0.03 eV of the lowest. The first transition at that point whose mean Kane energy is 1 eV or more lies 0.43 eV higher.", "Some polarisation reaches 1 per μm at 5.78 eV, and at 6.32 eV all of them do, a spread of 0.53 eV. By axis, it is first reached at 6.32 eV along a, 5.78 eV along b and 6.18 eV along c.", "Up to 13 eV, the mean ε₂, smoothed by 0.1 eV, has peaks of 2.3 at 8.1 eV and 3.3 at 10.0 eV."]}, "run_times": {"this_property": ["HSE06 single point with band energies (9 atoms, 16 k-points, bands at 3 k-points): 10 s on 16 vCPUs (Intel Xeon).", "r²SCAN+rVV10 single point with independent-particle optics (9 atoms, 72 k-points, 36-point k-mesh for the optics, 93 bands, k·p interpolation between the k-points): 52 s on 4 vCPUs (Intel Xeon).", "r²SCAN+rVV10 single point with independent-particle optics (9 atoms, 72 k-points, 1 k-point for the optics, 34 empty bands): 36 s on 4 vCPUs (Intel Xeon).", "Together these used 8.5 vCPU-minutes."]}}